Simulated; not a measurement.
{"formula": "La5Ge2Bi", "space_group": "I4/mcm", "property": "magnetic moments under pressure", "method": {"name": "r²SCAN, from cells of slightly less and more volume with the shape and atoms relaxed, at 0 K", "program": "dft", "known_error": "In our tests of r²SCAN on three strongly magnetic metals, the net moment's fall with pressure was within 12% of the measured one in two of them, but three times too small in YFe₂, and in 29 crystals whose d ln m/d ln V was 1 or more, another meta-GGA found no magnetic order in half, and typically differed by a factor of two in the rest."}, "notes": ["The values leave out spin–orbit coupling.", "The remaining notes are on the crystal's structure and ground state.", "r²SCAN can give a metal moments that are too large, or that the real one lacks, and can choose the wrong order."], "structure": {"cell": {"a": 8.388, "c": 14.485}, "sites": [["La", "4c", 0, 0, 0], ["La", "16l", 0.1545, 0.6545, 0.1393], ["Ge", "8h", 0.3491, 0.8491, 0], ["Bi", "4a", 0, 0, 0.25]], "relaxed_in": "r²SCAN", "starting_structure": "a calculated one from the Alexandria database"}, "values": {"log_moment_slope_with_log_volume": 1.2, "hydrostatic_bulk_modulus_GPa": 47.2}, "ground_state": {"method": "r²SCAN", "program": "dft", "energy_above_hull_meV_per_atom": 17, "magnetic_order": "ferromagnetic"}, "notes_on_the_results": {"notes": ["With 2% less and more volume (steps of 0.02 in ln V), and the shape and atoms relaxed, in the same magnetic order, the pressure changes by +0.98 and −0.91 GPa, which is a bulk modulus of 47.2 GPa. Each 1% of volume changes a by 0.27% and c by 0.46%.", "The integral of the spin density's size, which is 0.51 μB per atom, changes by −2.54% when squeezed and by +2.27% when stretched, so d ln m/d ln V is 1.20. The net moment changes by −0.086 and +0.072 μB per formula unit."]}, "run_times": {"this_property": ["r²SCAN relaxation in a fixed cell, 5 runs (16 atoms, 200 k-points, spin-polarised): from 43 s (1 step) to 69 s (3 steps) on 16 vCPUs (AMD EPYC), summing to 4.3 min."]}}